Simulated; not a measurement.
{"formula": "YSc2In3Se6", "space_group": "C2/m", "property": "point defect", "of": {"defect": "Se vacancy", "site": ["Se", "4i", 0.2799, 0, 0.7994]}, "method": {"name": "DD-RSH-CAM supercell at one k-point, with the atoms held where r²SCAN+rVV10 left them after a search in PBEsol, and corrected for its size", "program": "VASP 6.6.1, with our DFT code for the band gap and the permittivities, our DFT code for the step to the valence-band top, and pydefect 0.10.1 for the correction", "known_error": "Seven anion vacancies' levels were 0.2 eV from measured ones on average. Any check of this hybrid's levels against measurement, here or in the notes, used r²SCAN's step from the supercell's highest filled level to the valence-band top. None was repeated with the hybrid's own step, which is used here. That step is calculated in our DFT code, and is taken to be the same in VASP."}, "notes": ["Charges from +2 to 0 were calculated, in a supercell of 48 atoms whose images lie 11.2 Å apart. There, at one mean-value k-point, away from Γ, VASP relaxed seven defect structures with PBEsol, and then, with r²SCAN+rVV10, the best at each charge that the defect held. A relaxation stops, often at its first step in the second functional, once it is predicted to gain under 4 meV more in the first or 8 meV in the second, and that gain is counted. One that runs out of steps may have up to 50 meV left. The size correction (after Kumagai and Oba) uses a static permittivity of 30 to 54 by axis. Of two sites it is on the one that is lowest at a charge of +2, by 0.05 eV in PBEsol. Its other charges were started only there, and on another site its levels may differ."], "caution": "Some of these results are doubtful; see the notes after them.", "structure": {"cell": {"a": 6.879, "b": 11.895, "c": 7.959, "beta": 106.67}, "sites": [["Y", "2a", 0, 0, 0], ["Sc", "4g", 0, 0.3332, 0], ["In", "2d", 0, 0.5, 0.5], ["In", "4h", 0, 0.1625, 0.5], ["Se", "4i", 0.2799, 0, 0.7994], ["Se", "8j", 0.2414, 0.1733, 0.2053]], "relaxed_in": "r²SCAN+rVV10", "starting_structure": "a calculated one from the Alexandria database"}, "values": {"host_band_gap_eV": 0.76, "stable_charges": null, "transition_levels": [{"charges": "+2/+1", "above_valence_band_eV": 0.1, "below_conduction_band_eV": 0.66}, {"charges": "+1/0", "above_valence_band_eV": null, "below_conduction_band_eV": null}]}, "ground_state": {"method": "r²SCAN+rVV10", "program": "our DFT code", "energy_above_hull_meV_per_atom": 40, "magnetic_order": "none"}, "notes_on_the_results": {"notes": ["VASP then ran DD-RSH-CAM on three of the defect's structures and on the perfect cell, with the atoms held. Those are the states that were stable in r²SCAN or might become so, and the hybrid hasn't tested any other charge. The valence-band top is the perfect cell's highest level, moved by DD-RSH-CAM's own step from its k-point to the true top, and the gap of 0.8 eV is DD-RSH-CAM's by our DFT code. The step from the perfect cell's highest filled level to the valence-band top is 0.78 eV, by two DD-RSH-CAM runs in our DFT code on r²SCAN+rVV10's structures: the perfect supercell at its one k-point, and the crystal's own cell on a k-mesh. Having only one k-point shifts that level, usually downwards through the exact exchange, and counting the step from it cancels that error. DD-RSH-CAM's share of exact exchange falls from 100% at short range to 10% at long range, which is the inverse of the crystal's electronic permittivity, and is half way between at 0.4 Å.", "The level (+2/+1) lies 0.10 eV above the valence-band top and 0.66 eV below the conduction-band bottom.", "At a charge of +2, its 2 nearest Sc (at first 2.72 Å away) move about 0.3 Å outwards, its nearest Y (at first 2.83 Å away) moves about 0.15 Å outwards, and its 3 nearest In (at first 3.17 to 3.24 Å away) move about 0.1 Å outwards. At a charge of +1, with one unpaired electron and 64% of the atoms' spin on two Sc, one Y and one In, its 2 nearest Sc (at first 2.72 Å away) move about 0.15 Å outwards, its nearest Y (at first 2.83 Å away) moves about 0.05 Å outwards, and its 3 nearest In (at first 3.17 to 3.24 Å away) move about 0.1 Å inwards. At a charge of 0, its 2 nearest Sc (at first 2.72 Å away) move about 0.15 Å outwards, its nearest Y (at first 2.83 Å away) moves by under 0.05 Å on average, and its 3 nearest In (at first 3.17 to 3.24 Å away) move by 0.3 to 0.7 Å inwards.", "No run was made at a negative charge, since the search stops where PBEsol shows no level of the defect's own for more electrons, so such a state isn't ruled out. That near the valence-band top, and at so high a charge, (+2/+1) may not lie in the gap at all, given the error of the correction for the cell's size.", "The study in r²SCAN has these doubts, which the hybrid hasn't tested. A separate search, for the crystal's doping limits, found this defect lower, with a formation energy at the valence-band top of 2.47 eV at a charge of −1, 2.68 eV at −2 and 3.20 eV at −3, though perhaps on another site. So a stable charge or a level may be missing or wrong here.", "The charge +1 is stable by only 0.04 eV, which is within this method's error, so it may not be stable at all.", "At some charges this defect may have a lower structure than the one that is described here, on this site or another. So the values that this is likeliest to change aren't given, and the others are for the structures that were found.", "The remaining notes are on the crystal's structure and ground state.", "In r²SCAN+rVV10, a gap as narrow as this crystal's is often half the real one, or less."]}, "run_times": {"this_property": ["Our DFT code, r²SCAN DFPT permittivity and Born charges with their ground state (12 atoms, 84 k-points, 525-point k-mesh for the density and further k-points of its own for the field's response): 4.2 min on 16 vCPUs (AMD EPYC).", "Our DFT code, RPA@r²SCAN dielectric matrix at one q-point with its ground state (12 atoms, 3 k-points, 1,301 empty bands, 150 eV screening cutoff): 33 s on 16 vCPUs (AMD EPYC).", "Our DFT code, DD-RSH-CAM single point (12 atoms, 48 k-points): 2.4 min on 16 vCPUs (Intel Xeon).", "Our DFT code, DD-RSH-CAM's screened stand-in single point with band energies (12 atoms, 48 k-points, bands at 4 k-points): 5.5 min on 16 vCPUs (Intel Xeon).", "Our DFT code, r²SCAN single point (12 atoms, 30 k-points): 13 s on 4 vCPUs (AMD EPYC).", "Our DFT code, r²SCAN single point (12 atoms, 160 k-points): 11 s on 16 vCPUs (AMD EPYC).", "Our DFT code, r²SCAN single point with band energies, 2 runs (12 atoms, 84 k-points): 10 s (bands at 36 k-points) and 17 s (bands at 135 k-points) on 16 vCPUs (AMD EPYC).", "Our DFT code, HSE06 single point with band energies (12 atoms, 48 k-points, bands at 4 k-points): 3.6 min on 16 vCPUs (AMD EPYC).", "Our DFT code, r²SCAN single point with band energies (12 atoms, 63 k-points, bands at 4 k-points): 14 s on 4 vCPUs (AMD EPYC).", "Our DFT code, r²SCAN DFPT Γ-point phonons, permittivity and Born charges with their ground state (12 atoms, 84 k-points, 525-point k-mesh for the density and further k-points of its own for the field's response): 5.2 min on 16 vCPUs (AMD EPYC).", "pydefect, finite-size charge corrections, 9 runs: 2 to 3 s each on 4 vCPUs, summing to 23 s.", "Our DFT code, DD-RSH-CAM single point of the perfect supercell for the step to the valence-band top (48 atoms, 1 k-point): 17 s on 16 vCPUs (Intel Xeon).", "Our DFT code, DD-RSH-CAM single point with band edges for the step to the valence-band top (12 atoms, 100 k-points): 28 s on 16 vCPUs (Intel Xeon).", "Its runs, timed or not, include those on the perfect crystal, and the semilocal search for the defect's structures."]}}